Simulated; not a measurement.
{"formula": "MnIn2TiO6", "space_group": "R3", "property": "lattice thermal conductivity", "of": {"temperature_K": 600}, "method": {"name": "the phonons' Boltzmann equation with three-phonon, four-phonon and isotope scattering but none by spins, and wave-like tunnelling between branches, on forces from r²SCAN+U", "program": "The DFT code, phono3py 4.13 and FourPhonon 1.3, with our own scripts for the force constants", "known_error": "In our test of r²SCAN near 300 K on 7 crystals with such strongly damped phonons, it was typically a factor of 1.4 from the measured value, and mostly too low. None of those was a metal or a magnet, or held hydrogen."}, "notes": ["The crystal is taken as perfectly ordered, and any mixing of its elements on one kind of site, as in a solid solution, would usually lower the conductivity, and greatly if their masses differ widely.", "The conductivity is a mean over directions, for the perfect lattice as it is at 0 K, whether or not that survives to this temperature.", "The force constants were fitted to the forces in 142 randomly displaced supercells, with Born charges found by perturbation theory with PBEsol+U, on the crystal as relaxed in that, with a U of 3.9 eV on Mn.", "The forces are those of the ferromagnetic state that was calculated, at 0 K. Heat that the spins carry is left out, and so is their scattering of phonons. That scattering would lower the lattice's part, above all where the spins are disordered. In our test at 300 K, MnF₂, MnO and MnTe, and NiO and Fe₂O₃ with a U, came out at 0.7 to 1.4 times their measured conductivities, but Cr₂O₃ at 3.4 times.", "The strongest bonds set the cubic forces' share, which says little of a loosely held atom.", "The carriers' medians are weighted by the heat that each mode carries, and that of the free path needn't be the product of the other two. These medians follow whichever modes still carry the heat, so more scattering can raise them.", "Branches are counted from the lowest at each wavevector.", "The phonons' mesh has 1,089 wavevectors, and a listed mode's share of the heat is that of all its equivalent wavevectors together. The modes nearest Γ also stand for the longer waves that the mesh misses, so their shares, and those of the lowest frequencies, depend on the mesh.", "Tunnelling between branches is in the conductivity, and is left out of the shares of the heat and of the medians.", "An element's sites are numbered in the order in which the structure lists them.", "The heat capacity and the diffusivity too are the vibrations' alone.", "Wavevectors q are in the reciprocal axes of the conventional cell.", "The remaining notes are on the crystal's structure and ground state.", "In our tests on oxides of divalent Mn or Ni, the gap in r²SCAN with a U was mostly too narrow, by up to 1.8 eV.", "r²SCAN+U can choose the wrong magnetic order, or give one to a crystal that really has none."], "caution": "Some of these results are doubtful; see the notes after them.", "structure": {"cell": {"a": 5.357, "c": 14.28}, "sites": [["Mn", "3a", 0, 0, 0], ["In", "3a", 0, 0, 0.2196], ["In", "3a", 0, 0, 0.7201], ["Ti", "3a", 0, 0, 0.5086], ["O", "9b", 0.0075, 0.7182, 0.6071], ["O", "9b", 0.0333, 0.3328, 0.1141]], "relaxed_in": "r²SCAN+U (U = 1.7 eV on Mn and 1.4 eV on Ti)", "starting_structure": "a calculated one from the Alexandria database"}, "values": {"conductivity_W_per_m_K": 3.6, "conductivity_by_axis_W_per_m_K": {"a": 3.6, "b": 3.6, "c": 3.5}, "isotopically_pure_conductivity_W_per_m_K": 3.6, "conductivity_in_100_nm_grains_W_per_m_K": 2.7, "conductivity_by_axis_within_one_100_nm_grain_W_per_m_K": {"a": 2.8, "b": 2.8, "c": 2.6}, "frequency_below_which_heat_is_carried_in_100_nm_grains_cm-1": {"50%": 73, "90%": 173}, "percent_of_heat_by_the_lowest_three_branches_in_100_nm_grains": 81, "lattice_thermal_diffusivity_mm2_per_s": 1.1, "isochoric_heat_capacity_MJ_per_m3_K": 3.28, "heat_carriers": {"median_free_path_nm": 25, "median_speed_km_per_s": 3.1, "median_lifetime_ps": 6.8, "percent_of_heat_capacity_that_carries_half_the_heat": 0.44}, "frequency_below_which_heat_is_carried_cm-1": {"50%": 61, "90%": 142}, "percent_of_heat_by_frequency_cm-1": {"0 to 25": 9, "25 to 50": 33, "50 to 75": 22, "75 to 100": 20, "100 to 125": 5, "125 to 150": 3, "150 to 175": 2, "175 to 200": 1, "200 to 225": 1, "over 225": 5}, "percent_of_heat_by_branch": {"1": 21, "2": 36, "3": 29, "4": 2, "5": 2, "6": 3, "7 to 30": 8}, "modes_that_carry_the_most_heat": [{"branch": 3, "at": "q = (1/11, 0, 0)", "equivalent_wavevectors": 6, "frequency_cm-1": 45, "speed_km_per_s": 6.8, "lifetime_ps": 17, "percent_of_heat": 8.1}, {"branch": 2, "at": "q = (1/11, 0, 0)", "equivalent_wavevectors": 6, "frequency_cm-1": 23, "speed_km_per_s": 3.5, "lifetime_ps": 37, "percent_of_heat": 4.8}, {"branch": 3, "at": "q = (0, 0, 1/3)", "equivalent_wavevectors": 2, "frequency_cm-1": 47, "speed_km_per_s": 5.9, "lifetime_ps": 27, "percent_of_heat": 4.5}, {"branch": 2, "at": "q = (1/11, 0, 1/3)", "equivalent_wavevectors": 6, "frequency_cm-1": 35, "speed_km_per_s": 3.4, "lifetime_ps": 33, "percent_of_heat": 4.0}, {"branch": 3, "at": "q = (1/11, 0, 1/3)", "equivalent_wavevectors": 6, "frequency_cm-1": 65, "speed_km_per_s": 6.2, "lifetime_ps": 7.7, "percent_of_heat": 3.1}, {"branch": 1, "at": "q = (1/11, 0, 0)", "equivalent_wavevectors": 6, "frequency_cm-1": 20, "speed_km_per_s": 3.1, "lifetime_ps": 29, "percent_of_heat": 2.9}, {"branch": 2, "at": "q = (0, 1/11, 1/3)", "equivalent_wavevectors": 6, "frequency_cm-1": 36, "speed_km_per_s": 3.4, "lifetime_ps": 21, "percent_of_heat": 2.7}, {"branch": 1, "at": "q = (0, 1/11, 1/3)", "equivalent_wavevectors": 6, "frequency_cm-1": 34, "speed_km_per_s": 3.4, "lifetime_ps": 21, "percent_of_heat": 2.6}], "heat_capacity_weighted_anharmonic_linewidth_percent_of_frequency": 5.1, "cubic_forces_at_classical_thermal_displacements_percent_of_harmonic": 23, "four_phonon_percent_of_heat_carrying_phonons_scattering": 12, "tunnelling_percent_of_conductivity": 16}, "ground_state": {"method": "r²SCAN+U", "program": "dft", "energy_above_hull_meV_per_atom": 54, "magnetic_order": "ferromagnetic", "kind_of_order_is_decided_in_this_method": false}, "notes_on_the_results": {"notes": ["The conductivity would be 12% higher without four-phonon scattering, and unchanged in the relaxation-time approximation.", "Our own correction for the longest sound waves, which phono3py's mesh samples poorly, gives 13% of the conductivity.", "The grains' walls are taken to scatter every phonon. The conductivity in grains includes 0.59 W/(m K) of tunnelling, which was calculated again with the walls' scattering added to the modes' widths. The values by axis within one grain include tunnelling.", "Tunnelling isn't calculated again for the mean values without four-phonon scattering and with one isotope of each element, but is held at 0.59 W/(m K).", "By the fitted force constants, the lowest optical mode at Γ is 130 cm⁻¹, moving the atoms mostly along c, with 65% of its kinetic energy on In (36% on In1 and 29% on In2) and 20% on Mn; and the lowest mode of the waves that double the cell, at q = (1/2, 0, 1/2), is 92 cm⁻¹, with 63% of its kinetic energy on In (37% on In1 and 26% on In2), 19% on Mn and 11% on O. A mode can be low because its atoms are heavy, so these shares needn't show which atom is held most loosely.", "At 600 K its phonons are strongly damped. Heat then also shifts their frequencies, which is left out, and can change the value by a third or more.", "A separate calculation of its harmonic spectrum, by frozen waves, found no imaginary mode at its own wavevectors.", "The remaining notes are on the crystal's structure and ground state.", "The magnetic order is undecided, since the lowest states are too close to rank with confidence.", "The gap depends on the order: in r²SCAN+U and on the same k-points, another state, with opposed spins and no net moment, has a gap that is 0.29 eV wider."]}, "run_times": {"this_property": ["Drawing of randomly displaced supercells: 1 s on 4 vCPUs (Intel Xeon).", "r²SCAN+U single point, 146 runs (spin-polarised): from 8 s (30 atoms, 18 k-points) to 41 s (40 atoms, 18 k-points) on 16 vCPUs, summing to 35 min.", "PBEsol+U single point, 2 runs (10 atoms, spin-polarised): 7 s (98 k-points) and 16 s (7×7×7 k-mesh) on 4 vCPUs (Intel Xeon).", "PBEsol+U relaxation (10 atoms, 98 k-points, spin-polarised, 5 steps): 11 s on 4 vCPUs (Intel Xeon).", "PBEsol+U single point with band energies (10 atoms, 7×7×7 k-mesh, bands at 92 k-points, spin-polarised): 12 s on 16 vCPUs (AMD EPYC).", "PBEsol+U single point with band energies, 2 runs (10 atoms, 7×7×7 k-mesh, spin-polarised): 19 s (bands at 7 k-points) and 21 s (bands at 17 k-points) on 4 vCPUs (Intel Xeon).", "PBEsol+U DFPT permittivity and Born charges with their ground state (10 atoms, 5×5×5 k-mesh, further k-points of its own for the field's response, spin-polarised): 24 s on 16 vCPUs (AMD EPYC).", "phono3py and FourPhonon, phonon Boltzmann transport with three-phonon scattering and randomly sampled four-phonon processes, after a fit of force constants to given forces (10 atoms, 1,089 three-phonon q-points): 4.4 min on 16 vCPUs (AMD EPYC).", "Together these used 11 vCPU-hours."]}}